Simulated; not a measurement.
{"material": "amorphous Hf₀.₈Al₀.₂O₁.₉ on GaN", "family": "amorphous insulators on GaN and silicon carbide", "design": {"channel": "GaN", "host": "Hf", "guest": "Al", "share": 0.2, "nitrogen": 0}, "what": "one periodic stack of amorphous Hf₀.₈Al₀.₂O₁.₉ and GaN(0001), with two interfaces", "formula": "Al8Ga120Hf32H18N120O85", "method": "Quenched from the melt with the learned potential PET-MAD, and partly relaxed in r²SCAN with the channel's inner planes held. The barriers use this stack's line-up, HSE06 edges for the channel, and dielectric-dependent PBE0 edges for the vibrating glass. The channel is two mirrored halves, whose backs are capped with hydrogen and face each other across a gap.", "check_against_measurements": {"summary": "Barriers for holes were compared with 18 photoemission values from three groups, mostly of simple oxides on GaN. A change of insulator within one group's values was 0.63 eV off, against 1.03 eV for predicting no change, but among the metal oxides alone it was hardly better than predicting no change. Barriers for electrons failed the same check (1.6 eV off, no better than no change), and oxynitrides, the interface's own dipole and the other properties are unchecked.", "properties": {"barrier for holes": {"bar": "missed, with an error in a change of 0.63 eV, where 0.5 was allowed and predicting no change gives 1.03", "least_change_taken_as_resolved": "0.65 eV"}}, "failed": {"barrier for electrons": "an error in a change of 1.63 eV, against a bar of 0.50 and 1.60 for predicting no change"}}, "known_limit": "Against 12 measured cases on GaN and SiC, ten of this method's conduction edges were within about 0.8 eV, as often high as low. MgO's was about 3 eV too low, and that of an oxide of Al and Ti 1.5 eV too high. So a change in the barrier for electrons between insulators was no better than predicting none.", "caveats": ["By our own rule, a cell is partly crystallised if its cations' strongest Bragg peak is over half a perfect crystal's. Glassy ones have 0.15 to 0.4 of it, and some lie between.", "The hybrid's gaps of these glasses can miss those of real films by about 2 eV either way. Silica's is 9.9 eV against a measured 8.9 (Afanas'ev and Stesmans, 2000), and MgO's barriers on GaN are 2.3 eV for holes and 0.1 for electrons, against a measured 1.2 and 2.8 (Supardan and colleagues, 2019)."], "against_photoemission": "This very pair wasn't compared. In the check's HfO₂ on GaN, the barrier for holes is 0.31 eV above the median of 2 series of measurements (whose values span 1.3 eV). This design may miss by another amount.", "quench_ps": 13.8, "partly_crystallised": false, "strongest_bragg_peak_of_the_cations": 0.343, "barriers_ev": {"electrons": 2.477, "holes": 0.759}, "r2scan_gap_at_one_k_point_ev": 2.403, "largest_force_left_ev_angstrom": 0.097, "structure_from_learned_potential": {"lattice_angstrom": [[9.567, 5.524, 0.0], [-9.567, 5.524, 0.0], [0.0, 0.0, 45.918]], "sites_fractional": [["Ga", 0.0004, 0.5045, 0.6108], ["Ga", 0.163, 0.8345, 0.6107], ["Ga", 0.0014, 0.0037, 0.6107], ["Ga", 0.1711, 0.3421, 0.6094], ["Ga", 0.338, 0.6769, 0.6095], ["Ga", 0.3355, 0.1706, 0.6036], ["Ga", 0.505, 0.5094, 0.6122], ["Ga", 0.6699, 0.8391, 0.6124], ["Ga", 0.5078, 0.0036, 0.6124], ["Ga", 0.6701, 0.3379, 0.613], ["Ga", 0.8315, 0.669, 0.6116], ["Ga", 0.8373, 0.1724, 0.6109], ["N", 0.1664, 0.6708, 0.5963], ["N", 0.3363, 0.002, 0.5981], ["N", 0.17, 0.1732, 0.5962], ["N", 0.3389, 0.5076, 0.597], ["N", 0.5052, 0.8401, 0.5965], ["N", 0.5038, 0.3383, 0.5978], ["N", 0.6697, 0.6739, 0.597], ["N", 0.8357, 0.0054, 0.5971], ["N", 0.6688, 0.1718, 0.598], ["N", 0.8331, 0.5023, 0.5972], ["N", 0.9988, 0.8364, 0.597], ["N", 0.0025, 0.3389, 0.5964], ["Ga", 0.1662, 0.6665, 0.5542], ["Ga", 0.334, 0.9982, 0.5541], ["Ga", 0.1652, 0.1672, 0.5534], ["Ga", 0.3347, 0.5013, 0.5545], ["Ga", 0.5015, 0.8343, 0.5545], ["Ga", 0.5031, 0.3363, 0.5542], ["Ga", 0.6676, 0.6684, 0.5549], ["Ga", 0.8328, 0.0003, 0.5548], ["Ga", 0.667, 0.1674, 0.5551], ["Ga", 0.8335, 0.5004, 0.5548], ["Ga", 0.9992, 0.8332, 0.5546], ["Ga", 0.9997, 0.334, 0.5542], ["N", 0.0, 0.5, 0.5405], ["N", 0.1667, 0.8333, 0.5405], ["N", 0.0, 0.0, 0.5405], ["N", 0.1667, 0.3333, 0.5405], ["N", 0.3333, 0.6667, 0.5405], ["N", 0.3333, 0.1667, 0.5405], ["N", 0.5, 0.5, 0.5405], ["N", 0.6667, 0.8333, 0.5405], ["N", 0.5, 0.0, 0.5405], ["N", 0.6667, 0.3333, 0.5405], ["N", 0.8333, 0.6667, 0.5405], ["N", 0.8333, 0.1667, 0.5405], ["Ga", 0.0, 0.5, 0.4979], ["Ga", 0.1667, 0.8333, 0.4979], ["Ga", 0.0, 0.0, 0.4979], ["Ga", 0.1667, 0.3333, 0.4979], ["Ga", 0.3333, 0.6667, 0.4979], ["Ga", 0.3333, 0.1667, 0.4979], ["Ga", 0.5, 0.5, 0.4979], ["Ga", 0.6667, 0.8333, 0.4979], ["Ga", 0.5, 0.0, 0.4979], ["Ga", 0.6667, 0.3333, 0.4979], ["Ga", 0.8333, 0.6667, 0.4979], ["Ga", 0.8333, 0.1667, 0.4979], ["N", 0.1667, 0.6667, 0.484], ["N", 0.3333, 1.0, 0.484], ["N", 0.1667, 0.1667, 0.484], ["N", 0.3333, 0.5, 0.484], ["N", 0.5, 0.8333, 0.484], ["N", 0.5, 0.3333, 0.484], ["N", 0.6667, 0.6667, 0.484], ["N", 0.8333, 1.0, 0.484], ["N", 0.6667, 0.1667, 0.484], ["N", 0.8333, 0.5, 0.484], ["N", 0.0, 0.8333, 0.484], ["N", 1.0, 0.3333, 0.484], ["Ga", 0.1667, 0.6667, 0.4414], ["Ga", 0.3333, 1.0, 0.4414], ["Ga", 0.1667, 0.1667, 0.4414], ["Ga", 0.3333, 0.5, 0.4414], ["Ga", 0.5, 0.8333, 0.4414], ["Ga", 0.5, 0.3333, 0.4414], ["Ga", 0.6667, 0.6667, 0.4414], ["Ga", 0.8333, 1.0, 0.4414], ["Ga", 0.6667, 0.1667, 0.4414], ["Ga", 0.8333, 0.5, 0.4414], ["Ga", 0.0, 0.8333, 0.4414], ["Ga", 1.0, 0.3333, 0.4414], ["N", 0.0, 0.5, 0.4274], ["N", 0.1667, 0.8333, 0.4274], ["N", 0.0, 0.0, 0.4274], ["N", 0.1667, 0.3333, 0.4274], ["N", 0.3333, 0.6667, 0.4274], ["N", 0.3333, 0.1667, 0.4274], ["N", 0.5, 0.5, 0.4274], ["N", 0.6667, 0.8333, 0.4274], ["N", 0.5, 0.0, 0.4274], ["N", 0.6667, 0.3333, 0.4274], ["N", 0.8333, 0.6667, 0.4274], ["N", 0.8333, 0.1667, 0.4274], ["Ga", 0.0, 0.5, 0.3848], ["Ga", 0.1667, 0.8333, 0.3848], ["Ga", 0.0, 0.0, 0.3848], ["Ga", 0.1667, 0.3333, 0.3848], ["Ga", 0.3333, 0.6667, 0.3848], ["Ga", 0.3333, 0.1667, 0.3848], ["Ga", 0.5, 0.5, 0.3848], ["Ga", 0.6667, 0.8333, 0.3848], ["Ga", 0.5, 0.0, 0.3848], ["Ga", 0.6667, 0.3333, 0.3848], ["Ga", 0.8333, 0.6667, 0.3848], ["Ga", 0.8333, 0.1667, 0.3848], ["N", 0.1667, 0.6667, 0.3709], ["N", 0.3333, 1.0, 0.3709], ["N", 0.1667, 0.1667, 0.3709], ["N", 0.3333, 0.5, 0.3709], ["N", 0.5, 0.8333, 0.3709], ["N", 0.5, 0.3333, 0.3709], ["N", 0.6667, 0.6667, 0.3709], ["N", 0.8333, 1.0, 0.3709], ["N", 0.6667, 0.1667, 0.3709], ["N", 0.8333, 0.5, 0.3709], ["N", 0.0, 0.8333, 0.3709], ["N", 1.0, 0.3333, 0.3709], ["H", 0.3333, 1.0, 0.3486], ["H", 0.1667, 0.1667, 0.3486], ["H", 0.3333, 0.5, 0.3486], ["H", 0.5, 0.8333, 0.3486], ["H", 0.6667, 0.6667, 0.3486], ["H", 0.6667, 0.1667, 0.3486], ["H", 0.8333, 0.5, 0.3486], ["H", 0.0, 0.8333, 0.3486], ["H", 1.0, 0.3333, 0.3486], ["Ga", 0.9995, 0.4973, 0.0003], ["Ga", 0.1686, 0.8327, 0.0038], ["Ga", 0.0002, 0.9943, 0.9992], ["Ga", 0.1645, 0.3279, 0.9986], ["Ga", 0.3312, 0.6637, 0.0005], ["Ga", 0.332, 0.167, 0.001], ["Ga", 0.4999, 0.5005, 0.0012], ["Ga", 0.6626, 0.833, 0.9991], ["Ga", 0.497, 0.9987, 0.0044], ["Ga", 0.6688, 0.3314, 0.0013], ["Ga", 0.8327, 0.665, 0.0], ["Ga", 0.8302, 0.1632, 0.9988], ["N", 0.1653, 0.6625, 0.0145], ["N", 0.3322, 0.002, 0.0163], ["N", 0.1633, 0.1624, 0.0142], ["N", 0.3305, 0.4956, 0.0138], ["N", 0.4968, 0.8298, 0.0149], ["N", 0.5014, 0.3333, 0.0138], ["N", 0.6679, 0.6694, 0.0137], ["N", 0.8329, 0.9977, 0.0122], ["N", 0.6676, 0.1656, 0.0149], ["N", 0.8346, 0.5001, 0.0143], ["N", 0.9979, 0.8292, 0.0147], ["N", 0.9975, 0.3285, 0.0131], ["Ga", 0.1666, 0.6655, 0.057], ["Ga", 0.3331, 0.0008, 0.0579], ["Ga", 0.166, 0.1661, 0.0564], ["Ga", 0.3325, 0.4989, 0.0564], ["Ga", 0.4997, 0.832, 0.0571], ["Ga", 0.5002, 0.3332, 0.0566], ["Ga", 0.6674, 0.6676, 0.0564], ["Ga", 0.8335, 0.9999, 0.0557], ["Ga", 0.6679, 0.1673, 0.0572], ["Ga", 0.8341, 0.5006, 0.0567], ["Ga", 0.9991, 0.833, 0.0569], ["Ga", 0.9999, 0.3323, 0.056], ["N", 0.0, 0.5, 0.0705], ["N", 0.1667, 0.8333, 0.0705], ["N", 0.0, 0.0, 0.0705], ["N", 0.1667, 0.3333, 0.0705], ["N", 0.3333, 0.6667, 0.0705], ["N", 0.3333, 0.1667, 0.0705], ["N", 0.5, 0.5, 0.0705], ["N", 0.6667, 0.8333, 0.0705], ["N", 0.5, 0.0, 0.0705], ["N", 0.6667, 0.3333, 0.0705], ["N", 0.8333, 0.6667, 0.0705], ["N", 0.8333, 0.1667, 0.0705], ["Ga", 0.0, 0.5, 0.1131], ["Ga", 0.1667, 0.8333, 0.1131], ["Ga", 0.0, 0.0, 0.1131], ["Ga", 0.1667, 0.3333, 0.1131], ["Ga", 0.3333, 0.6667, 0.1131], ["Ga", 0.3333, 0.1667, 0.1131], ["Ga", 0.5, 0.5, 0.1131], ["Ga", 0.6667, 0.8333, 0.1131], ["Ga", 0.5, 0.0, 0.1131], ["Ga", 0.6667, 0.3333, 0.1131], ["Ga", 0.8333, 0.6667, 0.1131], ["Ga", 0.8333, 0.1667, 0.1131], ["N", 0.1667, 0.6667, 0.1271], ["N", 0.3333, 1.0, 0.1271], ["N", 0.1667, 0.1667, 0.1271], ["N", 0.3333, 0.5, 0.1271], ["N", 0.5, 0.8333, 0.1271], ["N", 0.5, 0.3333, 0.1271], ["N", 0.6667, 0.6667, 0.1271], ["N", 0.8333, 1.0, 0.1271], ["N", 0.6667, 0.1667, 0.1271], ["N", 0.8333, 0.5, 0.1271], ["N", 0.0, 0.8333, 0.1271], ["N", 1.0, 0.3333, 0.1271], ["Ga", 0.1667, 0.6667, 0.1697], ["Ga", 0.3333, 1.0, 0.1697], ["Ga", 0.1667, 0.1667, 0.1697], ["Ga", 0.3333, 0.5, 0.1697], ["Ga", 0.5, 0.8333, 0.1697], ["Ga", 0.5, 0.3333, 0.1697], ["Ga", 0.6667, 0.6667, 0.1697], ["Ga", 0.8333, 1.0, 0.1697], ["Ga", 0.6667, 0.1667, 0.1697], ["Ga", 0.8333, 0.5, 0.1697], ["Ga", 0.0, 0.8333, 0.1697], ["Ga", 1.0, 0.3333, 0.1697], ["N", 0.0, 0.5, 0.1836], ["N", 0.1667, 0.8333, 0.1836], ["N", 0.0, 0.0, 0.1836], ["N", 0.1667, 0.3333, 0.1836], ["N", 0.3333, 0.6667, 0.1836], ["N", 0.3333, 0.1667, 0.1836], ["N", 0.5, 0.5, 0.1836], ["N", 0.6667, 0.8333, 0.1836], ["N", 0.5, 0.0, 0.1836], ["N", 0.6667, 0.3333, 0.1836], ["N", 0.8333, 0.6667, 0.1836], ["N", 0.8333, 0.1667, 0.1836], ["Ga", 0.0, 0.5, 0.2262], ["Ga", 0.1667, 0.8333, 0.2262], ["Ga", 0.0, 0.0, 0.2262], ["Ga", 0.1667, 0.3333, 0.2262], ["Ga", 0.3333, 0.6667, 0.2262], ["Ga", 0.3333, 0.1667, 0.2262], ["Ga", 0.5, 0.5, 0.2262], ["Ga", 0.6667, 0.8333, 0.2262], ["Ga", 0.5, 0.0, 0.2262], ["Ga", 0.6667, 0.3333, 0.2262], ["Ga", 0.8333, 0.6667, 0.2262], ["Ga", 0.8333, 0.1667, 0.2262], ["N", 0.1667, 0.6667, 0.2402], ["N", 0.3333, 1.0, 0.2402], ["N", 0.1667, 0.1667, 0.2402], ["N", 0.3333, 0.5, 0.2402], ["N", 0.5, 0.8333, 0.2402], ["N", 0.5, 0.3333, 0.2402], ["N", 0.6667, 0.6667, 0.2402], ["N", 0.8333, 1.0, 0.2402], ["N", 0.6667, 0.1667, 0.2402], ["N", 0.8333, 0.5, 0.2402], ["N", 0.0, 0.8333, 0.2402], ["N", 1.0, 0.3333, 0.2402], ["H", 0.3333, 1.0, 0.2624], ["H", 0.1667, 0.1667, 0.2624], ["H", 0.3333, 0.5, 0.2624], ["H", 0.5, 0.8333, 0.2624], ["H", 0.6667, 0.6667, 0.2624], ["H", 0.6667, 0.1667, 0.2624], ["H", 0.8333, 0.5, 0.2624], ["H", 0.0, 0.8333, 0.2624], ["H", 1.0, 0.3333, 0.2624], ["O", 0.7649, 0.3201, 0.7605], ["O", 0.013, 0.9705, 0.9591], ["O", 0.0179, 0.3606, 0.6969], ["O", 0.2893, 0.5424, 0.7086], ["Hf", 0.2474, 0.1108, 0.8399], ["O", 0.6659, 0.1749, 0.8106], ["Hf", 0.1442, 0.3722, 0.7329], ["Hf", 0.6504, 0.4923, 0.6791], ["O", 0.5307, 0.8909, 0.821], ["O", 0.8289, 0.499, 0.9114], ["O", 0.4239, 0.0009, 0.9151], ["O", 0.4526, 0.8584, 0.7048], ["O", 0.5858, 0.574, 0.9076], ["O", 0.6982, 0.7862, 0.8025], ["Hf", 0.8195, 0.3168, 0.6808], ["O", 0.7005, 0.8485, 0.718], ["Hf", 0.0288, 0.1799, 0.6738], ["Hf", 0.0867, 0.1026, 0.7724], ["O", 0.1555, 0.8373, 0.6509], ["O", 0.9766, 0.088, 0.909], ["O", 0.0271, 0.0404, 0.6491], ["O", 0.7006, 0.5941, 0.729], ["O", 0.1666, 0.7635, 0.7509], ["Hf", 0.05, 0.2616, 0.8764], ["Hf", 0.1628, 0.1606, 0.933], ["O", 0.0748, 0.9487, 0.8031], ["O", 0.3827, 0.3433, 0.8384], ["Hf", 0.6129, 0.9993, 0.9356], ["Al", 0.0486, 0.5945, 0.777], ["Hf", 0.5501, 0.8065, 0.8601], ["O", 0.8591, 0.079, 0.6995], ["O", 0.5851, 0.4973, 0.7954], ["O", 0.947, 0.7977, 0.7039], ["Hf", 0.6997, 0.4689, 0.7614], ["O", 0.8313, 0.6524, 0.6514], ["O", 0.5269, 0.5245, 0.9613], ["Hf", 0.3017, 0.7099, 0.7336], ["O", 0.4795, 0.0042, 0.9646], ["O", 0.328, 0.6948, 0.6489], ["Al", 0.8394, 0.029, 0.7368], ["Hf", 0.1718, 0.5765, 0.8335], ["O", 0.1599, 0.3013, 0.9593], ["O", 0.7714, 0.9031, 0.8615], ["O", 0.5346, 0.5162, 0.6506], ["O", 0.1869, 0.8469, 0.9639], ["O", 0.1494, 0.7188, 0.9137], ["O", 0.6986, 0.3527, 0.9611], ["O", 0.852, 0.194, 0.6512], ["Al", 0.5156, 0.046, 0.8268], ["O", 0.8885, 0.5922, 0.774], ["O", 0.6277, 0.8411, 0.9591], ["O", 0.1956, 0.2139, 0.807], ["O", 0.1717, 0.221, 0.7054], ["Hf", 0.8884, 0.9116, 0.8221], ["O", 0.3273, 0.6473, 0.9602], ["Al", 0.3258, 0.0039, 0.9464], ["O", 0.274, 0.3257, 0.7571], ["Hf", 0.6517, 0.947, 0.6856], ["Hf", 0.361, 0.4114, 0.7989], ["O", 0.5595, 0.8379, 0.9057], ["O", 0.0054, 0.5111, 0.6517], ["O", 0.8402, 0.6644, 0.9588], ["Hf", 0.6054, 0.1445, 0.7479], ["O", 0.1307, 0.5235, 0.7531], ["O", 0.8426, 0.7157, 0.8368], ["O", 0.0152, 0.3716, 0.9097], ["Hf", 0.5786, 0.8514, 0.7811], ["O", 0.6662, 0.4823, 0.8573], ["O", 0.1824, 0.9188, 0.8584], ["O", 0.5366, 0.6281, 0.8501], ["O", 0.1768, 0.6988, 0.6946], ["O", 0.9861, 0.1953, 0.7508], ["O", 0.1696, 0.7226, 0.804], ["O", 0.5087, 0.259, 0.7511], ["O", 0.1769, 0.4285, 0.8572], ["O", 0.8965, 0.2299, 0.8498], ["O", 0.2513, 0.2808, 0.8974], ["O", 0.5046, 0.0175, 0.865], ["O", 0.5458, 0.3173, 0.9104], ["Hf", 0.8664, 0.2415, 0.8084], ["O", 0.4413, 0.699, 0.7589], ["Hf", 0.2407, 0.9106, 0.7818], ["O", 0.6881, 0.1741, 0.9087], ["O", 0.7051, 0.0281, 0.7586], ["Hf", 0.8691, 0.6112, 0.8714], ["Al", 0.6591, 0.6033, 0.8283], ["O", 0.1669, 0.3595, 0.6497], ["Hf", 0.0223, 0.8134, 0.937], ["O", 0.4085, 0.1832, 0.8698], ["Al", 0.8146, 0.78, 0.7268], ["Hf", 0.2831, 0.8641, 0.8826], ["Hf", 0.4631, 0.3949, 0.8782], ["Hf", 0.1885, 0.5343, 0.6715], ["O", 0.6716, 0.8588, 0.6518], ["O", 0.2228, 0.0531, 0.7551], ["O", 0.3343, 0.0464, 0.6996], ["O", 0.9177, 0.7936, 0.8975], ["Hf", 0.3403, 0.203, 0.7218], ["O", 0.6709, 0.1579, 0.7055], ["O", 0.4895, 0.3522, 0.6993], ["O", 0.0048, 0.4828, 0.9598], ["O", 0.9099, 0.0823, 0.8018], ["O", 0.3273, 0.5645, 0.909], ["O", 0.0397, 0.0578, 0.8558], ["Hf", 0.9894, 0.6885, 0.6786], ["Al", 0.5272, 0.1565, 0.8919], ["Hf", 0.1688, 0.5588, 0.929], ["O", 0.1886, 0.9873, 0.9189], ["O", 0.6813, 0.3463, 0.6538], ["Hf", 0.664, 0.4871, 0.936], ["O", 0.3232, 0.1531, 0.9607], ["O", 0.3296, 0.736, 0.8607], ["Hf", 0.4946, 0.6588, 0.9332], ["O", 0.3652, 0.0522, 0.8146], ["O", 0.0048, 0.4471, 0.8044], ["O", 0.0218, 0.5911, 0.8587], ["O", 0.9084, 0.9268, 0.752], ["O", 0.5095, 0.9973, 0.6528], ["Al", 0.9198, 0.9486, 0.8843], ["O", 0.8395, 0.4961, 0.6968], ["Hf", 0.8414, 0.334, 0.9328], ["O", 0.7914, 0.1539, 0.9582], ["O", 0.307, 0.5449, 0.8075], ["O", 0.4405, 0.9537, 0.7676], ["Hf", 0.3334, 0.8994, 0.6762]]}, "structure_after_r2scan": {"lattice_angstrom": [[9.567, 5.524, 0.0], [-9.567, 5.524, 0.0], [0.0, 0.0, 45.918]], "sites_fractional": [["Ga", 0.9994, 0.5013, 0.6108], ["Ga", 0.1617, 0.8312, 0.6108], ["Ga", 0.0002, 0.0003, 0.6104], ["Ga", 0.17, 0.3389, 0.6093], ["Ga", 0.3367, 0.6734, 0.6096], ["Ga", 0.3348, 0.1687, 0.6042], ["Ga", 0.5046, 0.507, 0.6124], ["Ga", 0.6688, 0.8363, 0.6122], ["Ga", 0.506, 0.0005, 0.6124], ["Ga", 0.6696, 0.3349, 0.6128], ["Ga", 0.8307, 0.6657, 0.6117], ["Ga", 0.8363, 0.1691, 0.6108], ["N", 0.1656, 0.6681, 0.5963], ["N", 0.3349, 0.9997, 0.5981], ["N", 0.1692, 0.1707, 0.5961], ["N", 0.3382, 0.5048, 0.5971], ["N", 0.5038, 0.8371, 0.5964], ["N", 0.5033, 0.3362, 0.5978], ["N", 0.6693, 0.6714, 0.597], ["N", 0.835, 0.0027, 0.5969], ["N", 0.6677, 0.1686, 0.5978], ["N", 0.8325, 0.4996, 0.597], ["N", 0.9979, 0.8332, 0.597], ["N", 0.0016, 0.3361, 0.5963], ["Ga", 0.166, 0.6662, 0.5544], ["Ga", 0.3338, 0.9979, 0.5544], ["Ga", 0.1653, 0.1671, 0.5535], ["Ga", 0.3347, 0.5011, 0.5547], ["Ga", 0.5012, 0.8339, 0.5546], ["Ga", 0.5029, 0.336, 0.5544], ["Ga", 0.6676, 0.6682, 0.555], ["Ga", 0.8327, 1.0, 0.5548], ["Ga", 0.6669, 0.1671, 0.5552], ["Ga", 0.8335, 0.5002, 0.5549], ["Ga", 0.9989, 0.8326, 0.5547], ["Ga", 0.9996, 0.3338, 0.5543], ["N", 0.0, 0.5, 0.5405], ["N", 0.1667, 0.8333, 0.5405], ["N", 0.0, 0.0, 0.5405], ["N", 0.1667, 0.3333, 0.5405], ["N", 0.3333, 0.6667, 0.5405], ["N", 0.3333, 0.1667, 0.5405], ["N", 0.5, 0.5, 0.5405], ["N", 0.6667, 0.8333, 0.5405], ["N", 0.5, 0.0, 0.5405], ["N", 0.6667, 0.3333, 0.5405], ["N", 0.8333, 0.6667, 0.5405], ["N", 0.8333, 0.1667, 0.5405], ["Ga", 0.0, 0.5, 0.4979], ["Ga", 0.1667, 0.8333, 0.4979], ["Ga", 0.0, 0.0, 0.4979], ["Ga", 0.1667, 0.3333, 0.4979], ["Ga", 0.3333, 0.6667, 0.4979], ["Ga", 0.3333, 0.1667, 0.4979], ["Ga", 0.5, 0.5, 0.4979], ["Ga", 0.6667, 0.8333, 0.4979], ["Ga", 0.5, 0.0, 0.4979], ["Ga", 0.6667, 0.3333, 0.4979], ["Ga", 0.8333, 0.6667, 0.4979], ["Ga", 0.8333, 0.1667, 0.4979], ["N", 0.1667, 0.6667, 0.484], ["N", 0.3333, 1.0, 0.484], ["N", 0.1667, 0.1667, 0.484], ["N", 0.3333, 0.5, 0.484], ["N", 0.5, 0.8333, 0.484], ["N", 0.5, 0.3333, 0.484], ["N", 0.6667, 0.6667, 0.484], ["N", 0.8333, 1.0, 0.484], ["N", 0.6667, 0.1667, 0.484], ["N", 0.8333, 0.5, 0.484], ["N", 0.0, 0.8333, 0.484], ["N", 1.0, 0.3333, 0.484], ["Ga", 0.1667, 0.6667, 0.4414], ["Ga", 0.3333, 1.0, 0.4414], ["Ga", 0.1667, 0.1667, 0.4414], ["Ga", 0.3333, 0.5, 0.4414], ["Ga", 0.5, 0.8333, 0.4414], ["Ga", 0.5, 0.3333, 0.4414], ["Ga", 0.6667, 0.6667, 0.4414], ["Ga", 0.8333, 1.0, 0.4414], ["Ga", 0.6667, 0.1667, 0.4414], ["Ga", 0.8333, 0.5, 0.4414], ["Ga", 0.0, 0.8333, 0.4414], ["Ga", 1.0, 0.3333, 0.4414], ["N", 0.0, 0.5, 0.4274], ["N", 0.1667, 0.8333, 0.4274], ["N", 0.0, 0.0, 0.4274], ["N", 0.1667, 0.3333, 0.4274], ["N", 0.3333, 0.6667, 0.4274], ["N", 0.3333, 0.1667, 0.4274], ["N", 0.5, 0.5, 0.4274], ["N", 0.6667, 0.8333, 0.4274], ["N", 0.5, 0.0, 0.4274], ["N", 0.6667, 0.3333, 0.4274], ["N", 0.8333, 0.6667, 0.4274], ["N", 0.8333, 0.1667, 0.4274], ["Ga", 0.0, 0.5, 0.3848], ["Ga", 0.1667, 0.8333, 0.3848], ["Ga", 0.0, 0.0, 0.3848], ["Ga", 0.1667, 0.3333, 0.3848], ["Ga", 0.3333, 0.6667, 0.3848], ["Ga", 0.3333, 0.1667, 0.3848], ["Ga", 0.5, 0.5, 0.3848], ["Ga", 0.6667, 0.8333, 0.3848], ["Ga", 0.5, 0.0, 0.3848], ["Ga", 0.6667, 0.3333, 0.3848], ["Ga", 0.8333, 0.6667, 0.3848], ["Ga", 0.8333, 0.1667, 0.3848], ["N", 0.1667, 0.6667, 0.3709], ["N", 0.3333, 1.0, 0.3709], ["N", 0.1667, 0.1667, 0.3709], ["N", 0.3333, 0.5, 0.3709], ["N", 0.5, 0.8333, 0.3709], ["N", 0.5, 0.3333, 0.3709], ["N", 0.6667, 0.6667, 0.3709], ["N", 0.8333, 1.0, 0.3709], ["N", 0.6667, 0.1667, 0.3709], ["N", 0.8333, 0.5, 0.3709], ["N", 0.0, 0.8333, 0.3709], ["N", 1.0, 0.3333, 0.3709], ["H", 0.3333, 1.0, 0.3486], ["H", 0.1667, 0.1667, 0.3486], ["H", 0.3333, 0.5, 0.3486], ["H", 0.5, 0.8333, 0.3486], ["H", 0.6667, 0.6667, 0.3486], ["H", 0.6667, 0.1667, 0.3486], ["H", 0.8333, 0.5, 0.3486], ["H", 0.0, 0.8333, 0.3486], ["H", 1.0, 0.3333, 0.3486], ["Ga", 0.9988, 0.4966, 0.0001], ["Ga", 0.168, 0.832, 0.0034], ["Ga", 0.9998, 0.9935, 0.9986], ["Ga", 0.1639, 0.327, 0.9983], ["Ga", 0.3305, 0.663, 0.0002], ["Ga", 0.3315, 0.1663, 0.0008], ["Ga", 0.4995, 0.5003, 0.001], ["Ga", 0.6621, 0.8329, 0.9987], ["Ga", 0.4966, 0.9983, 0.0041], ["Ga", 0.668, 0.3314, 0.0009], ["Ga", 0.8323, 0.6647, 0.9997], ["Ga", 0.8294, 0.163, 0.9985], ["N", 0.1649, 0.6621, 0.0144], ["N", 0.3317, 0.0013, 0.0162], ["N", 0.1628, 0.1616, 0.014], ["N", 0.33, 0.4951, 0.0137], ["N", 0.4964, 0.8294, 0.0148], ["N", 0.5007, 0.333, 0.0137], ["N", 0.6678, 0.6695, 0.0136], ["N", 0.8328, 0.9976, 0.012], ["N", 0.6671, 0.1656, 0.0148], ["N", 0.8342, 0.4997, 0.0142], ["N", 0.9978, 0.8289, 0.0145], ["N", 0.9971, 0.3281, 0.013], ["Ga", 0.1665, 0.6655, 0.0568], ["Ga", 0.333, 0.0008, 0.0577], ["Ga", 0.1658, 0.166, 0.0562], ["Ga", 0.3323, 0.4987, 0.0562], ["Ga", 0.4996, 0.832, 0.0569], ["Ga", 0.5001, 0.3332, 0.0564], ["Ga", 0.6674, 0.6678, 0.0562], ["Ga", 0.8335, 0.9999, 0.0555], ["Ga", 0.6678, 0.1673, 0.057], ["Ga", 0.834, 0.5007, 0.0565], ["Ga", 0.999, 0.833, 0.0567], ["Ga", 0.9998, 0.3322, 0.0558], ["N", 0.0, 0.5, 0.0705], ["N", 0.1667, 0.8333, 0.0705], ["N", 0.0, 0.0, 0.0705], ["N", 0.1667, 0.3333, 0.0705], ["N", 0.3333, 0.6667, 0.0705], ["N", 0.3333, 0.1667, 0.0705], ["N", 0.5, 0.5, 0.0705], ["N", 0.6667, 0.8333, 0.0705], ["N", 0.5, 0.0, 0.0705], ["N", 0.6667, 0.3333, 0.0705], ["N", 0.8333, 0.6667, 0.0705], ["N", 0.8333, 0.1667, 0.0705], ["Ga", 0.0, 0.5, 0.1131], ["Ga", 0.1667, 0.8333, 0.1131], ["Ga", 0.0, 0.0, 0.1131], ["Ga", 0.1667, 0.3333, 0.1131], ["Ga", 0.3333, 0.6667, 0.1131], ["Ga", 0.3333, 0.1667, 0.1131], ["Ga", 0.5, 0.5, 0.1131], ["Ga", 0.6667, 0.8333, 0.1131], ["Ga", 0.5, 0.0, 0.1131], ["Ga", 0.6667, 0.3333, 0.1131], ["Ga", 0.8333, 0.6667, 0.1131], ["Ga", 0.8333, 0.1667, 0.1131], ["N", 0.1667, 0.6667, 0.1271], ["N", 0.3333, 1.0, 0.1271], ["N", 0.1667, 0.1667, 0.1271], ["N", 0.3333, 0.5, 0.1271], ["N", 0.5, 0.8333, 0.1271], ["N", 0.5, 0.3333, 0.1271], ["N", 0.6667, 0.6667, 0.1271], ["N", 0.8333, 1.0, 0.1271], ["N", 0.6667, 0.1667, 0.1271], ["N", 0.8333, 0.5, 0.1271], ["N", 0.0, 0.8333, 0.1271], ["N", 1.0, 0.3333, 0.1271], ["Ga", 0.1667, 0.6667, 0.1697], ["Ga", 0.3333, 1.0, 0.1697], ["Ga", 0.1667, 0.1667, 0.1697], ["Ga", 0.3333, 0.5, 0.1697], ["Ga", 0.5, 0.8333, 0.1697], ["Ga", 0.5, 0.3333, 0.1697], ["Ga", 0.6667, 0.6667, 0.1697], ["Ga", 0.8333, 1.0, 0.1697], ["Ga", 0.6667, 0.1667, 0.1697], ["Ga", 0.8333, 0.5, 0.1697], ["Ga", 0.0, 0.8333, 0.1697], ["Ga", 1.0, 0.3333, 0.1697], ["N", 0.0, 0.5, 0.1836], ["N", 0.1667, 0.8333, 0.1836], ["N", 0.0, 0.0, 0.1836], ["N", 0.1667, 0.3333, 0.1836], ["N", 0.3333, 0.6667, 0.1836], ["N", 0.3333, 0.1667, 0.1836], ["N", 0.5, 0.5, 0.1836], ["N", 0.6667, 0.8333, 0.1836], ["N", 0.5, 0.0, 0.1836], ["N", 0.6667, 0.3333, 0.1836], ["N", 0.8333, 0.6667, 0.1836], ["N", 0.8333, 0.1667, 0.1836], ["Ga", 0.0, 0.5, 0.2262], ["Ga", 0.1667, 0.8333, 0.2262], ["Ga", 0.0, 0.0, 0.2262], ["Ga", 0.1667, 0.3333, 0.2262], ["Ga", 0.3333, 0.6667, 0.2262], ["Ga", 0.3333, 0.1667, 0.2262], ["Ga", 0.5, 0.5, 0.2262], ["Ga", 0.6667, 0.8333, 0.2262], ["Ga", 0.5, 0.0, 0.2262], ["Ga", 0.6667, 0.3333, 0.2262], ["Ga", 0.8333, 0.6667, 0.2262], ["Ga", 0.8333, 0.1667, 0.2262], ["N", 0.1667, 0.6667, 0.2402], ["N", 0.3333, 1.0, 0.2402], ["N", 0.1667, 0.1667, 0.2402], ["N", 0.3333, 0.5, 0.2402], ["N", 0.5, 0.8333, 0.2402], ["N", 0.5, 0.3333, 0.2402], ["N", 0.6667, 0.6667, 0.2402], ["N", 0.8333, 1.0, 0.2402], ["N", 0.6667, 0.1667, 0.2402], ["N", 0.8333, 0.5, 0.2402], ["N", 0.0, 0.8333, 0.2402], ["N", 1.0, 0.3333, 0.2402], ["H", 0.3333, 1.0, 0.2624], ["H", 0.1667, 0.1667, 0.2624], ["H", 0.3333, 0.5, 0.2624], ["H", 0.5, 0.8333, 0.2624], ["H", 0.6667, 0.6667, 0.2624], ["H", 0.6667, 0.1667, 0.2624], ["H", 0.8333, 0.5, 0.2624], ["H", 0.0, 0.8333, 0.2624], ["H", 1.0, 0.3333, 0.2624], ["O", 0.7589, 0.3089, 0.7608], ["O", 0.0118, 0.9668, 0.9588], ["O", 0.0142, 0.3501, 0.6965], ["O", 0.2857, 0.5308, 0.7084], ["Hf", 0.2452, 0.1058, 0.8398], ["O", 0.6617, 0.1616, 0.8102], ["Hf", 0.1399, 0.3609, 0.7329], ["Hf", 0.6455, 0.4839, 0.6793], ["O", 0.5226, 0.8809, 0.8214], ["O", 0.8261, 0.4968, 0.9112], ["O", 0.4228, 0.0006, 0.9151], ["O", 0.4485, 0.8477, 0.7047], ["O", 0.5844, 0.5742, 0.9074], ["O", 0.6885, 0.7765, 0.8037], ["Hf", 0.8159, 0.308, 0.6807], ["O", 0.6965, 0.8366, 0.7172], ["Hf", 0.0253, 0.1708, 0.6736], ["Hf", 0.0816, 0.0894, 0.7721], ["O", 0.1521, 0.8271, 0.6508], ["O", 0.9735, 0.0823, 0.9089], ["O", 0.0266, 0.0334, 0.6487], ["O", 0.6912, 0.5791, 0.7274], ["O", 0.1668, 0.7547, 0.7509], ["Hf", 0.0458, 0.2567, 0.8766], ["Hf", 0.1601, 0.1561, 0.9328], ["O", 0.0682, 0.9371, 0.8025], ["O", 0.3763, 0.3374, 0.838], ["Hf", 0.6104, 0.9977, 0.9352], ["Al", 0.0448, 0.5848, 0.7765], ["Hf", 0.5442, 0.797, 0.86], ["O", 0.8565, 0.0681, 0.6992], ["O", 0.5818, 0.4894, 0.7948], ["O", 0.9411, 0.7855, 0.704], ["Hf", 0.695, 0.4584, 0.761], ["O", 0.8299, 0.6438, 0.6511], ["O", 0.5257, 0.5237, 0.9613], ["Hf", 0.2985, 0.6978, 0.7336], ["O", 0.4777, 0.002, 0.9645], ["O", 0.3235, 0.6855, 0.649], ["Al", 0.8346, 0.0163, 0.7364], ["Hf", 0.1656, 0.5677, 0.8334], ["O", 0.159, 0.2993, 0.959], ["O", 0.7661, 0.8946, 0.8618], ["O", 0.5342, 0.5148, 0.6509], ["O", 0.1857, 0.8439, 0.9636], ["O", 0.1466, 0.7144, 0.9132], ["O", 0.6953, 0.352, 0.961], ["O", 0.8486, 0.1855, 0.6509], ["Al", 0.5098, 0.0373, 0.8267], ["O", 0.8852, 0.5838, 0.7721], ["O", 0.6264, 0.8409, 0.9589], ["O", 0.1928, 0.2035, 0.8061], ["O", 0.1687, 0.2121, 0.7047], ["Hf", 0.8841, 0.9039, 0.8224], ["O", 0.3247, 0.6447, 0.96], ["Al", 0.3238, 0.0013, 0.9462], ["O", 0.2713, 0.3164, 0.7563], ["Hf", 0.6484, 0.9382, 0.6857], ["Hf", 0.3568, 0.4022, 0.7982], ["O", 0.5523, 0.834, 0.9054], ["O", 0.0019, 0.5021, 0.6516], ["O", 0.8402, 0.6627, 0.9587], ["Hf", 0.6013, 0.1342, 0.7476], ["O", 0.1253, 0.5122, 0.7526], ["O", 0.8388, 0.7076, 0.8359], ["O", 0.0115, 0.3678, 0.9097], ["Hf", 0.5723, 0.8451, 0.7814], ["O", 0.6609, 0.4763, 0.8567], ["O", 0.181, 0.913, 0.8583], ["O", 0.5297, 0.6175, 0.8503], ["O", 0.1723, 0.6873, 0.6946], ["O", 0.9819, 0.1826, 0.7501], ["O", 0.1635, 0.7131, 0.8038], ["O", 0.507, 0.2518, 0.7491], ["O", 0.1737, 0.4227, 0.8575], ["O", 0.8937, 0.2205, 0.8494], ["O", 0.2463, 0.2735, 0.8968], ["O", 0.4997, 0.0129, 0.8649], ["O", 0.5427, 0.316, 0.9101], ["Hf", 0.8626, 0.232, 0.808], ["O", 0.4382, 0.6904, 0.7593], ["Hf", 0.2352, 0.901, 0.7819], ["O", 0.6861, 0.1732, 0.9083], ["O", 0.7005, 0.0169, 0.7577], ["Hf", 0.8636, 0.6041, 0.8706], ["Al", 0.6544, 0.5987, 0.8274], ["O", 0.1637, 0.3515, 0.6494], ["Hf", 0.0206, 0.808, 0.9362], ["O", 0.4086, 0.1822, 0.8691], ["Al", 0.8076, 0.7663, 0.7267], ["Hf", 0.2841, 0.8618, 0.8825], ["Hf", 0.4596, 0.3939, 0.8775], ["Hf", 0.1846, 0.5244, 0.6716], ["O", 0.6707, 0.855, 0.6514], ["O", 0.2193, 0.0427, 0.7545], ["O", 0.3278, 0.0329, 0.6993], ["O", 0.9169, 0.7893, 0.8969], ["Hf", 0.3352, 0.1913, 0.7209], ["O", 0.6679, 0.1473, 0.705], ["O", 0.4819, 0.3319, 0.6961], ["O", 0.0031, 0.4808, 0.9597], ["O", 0.9043, 0.0717, 0.8011], ["O", 0.3249, 0.5594, 0.9089], ["O", 0.035, 0.0493, 0.8554], ["Hf", 0.9856, 0.6781, 0.6789], ["Al", 0.5252, 0.1554, 0.8916], ["Hf", 0.1662, 0.5545, 0.9287], ["O", 0.1873, 0.9842, 0.9188], ["O", 0.6807, 0.3397, 0.6533], ["Hf", 0.6611, 0.4856, 0.9354], ["O", 0.3213, 0.1503, 0.9606], ["O", 0.3237, 0.7285, 0.8606], ["Hf", 0.492, 0.657, 0.9331], ["O", 0.3608, 0.045, 0.8143], ["O", 1.0, 0.4375, 0.8037], ["O", 0.0099, 0.5749, 0.8578], ["O", 0.9011, 0.9126, 0.7518], ["O", 0.5038, 0.9891, 0.6525], ["Al", 0.916, 0.9429, 0.8843], ["O", 0.8355, 0.4861, 0.6968], ["Hf", 0.8386, 0.3322, 0.9326], ["O", 0.7887, 0.1531, 0.9581], ["O", 0.2971, 0.5307, 0.8068], ["O", 0.439, 0.9468, 0.7681], ["Hf", 0.3294, 0.8873, 0.6761]]}, "definitions": "The barrier for holes is the channel's valence edge less the insulator's, and that for electrons is the insulator's conduction edge less the channel's. By our own rule, the glass's valence edge passes over one filled level for every 20 anions, which in oxides usually puts it 0.2 to 0.7 eV under the highest, and with nitrogen can put it further. Its conduction edge passes over up to as many empty levels that are spread over fewer than ten atoms.", "run_times": ["r²SCAN and HSE06 on the channel's crystal (4 atoms): 11 s on 16 vCPUs (Intel Xeon).", "melt, quench and vibrations of the glass with PET-MAD, 6 runs (116 atoms): 1,861 to 2,797 s each on 4 vCPUs (AMD EPYC).", "r²SCAN relaxation of the glass in the DFT code, 6 runs (116 atoms): 190 to 754 s each on 16 vCPUs (AMD EPYC, Intel Xeon).", "levels of the glass in the DFT code, once with HSE06 and twice with dielectric-dependent PBE0, 6 runs (116 atoms): 586 to 992 s each on 16 vCPUs (AMD EPYC, Intel Xeon).", "melt and quench of the insulator on the channel with PET-MAD, 10 runs (293 atoms): 662 to 1,706 s each on 16 vCPUs (AMD EPYC, Intel Xeon).", "r²SCAN relaxation of the stack in the DFT code, 10 runs (383 atoms): 480 to 2,943 s each on 16 vCPUs (AMD EPYC, Intel Xeon)."]}